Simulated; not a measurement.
{"formula": "YFeO3", "space_group": "Pnma", "property": "shifts of the vibrations at Γ with pressure", "method": {"name": "harmonic modes at Γ, from force constants by displacements in r²SCAN+U, in cells with 2% less and more volume, with the shape and atoms relaxed, in the same magnetic order", "program": "The DFT code, with our own scripts for the modes and their slopes", "known_error": "We haven't tested a magnet's slopes against measurement, but in 14 insulators without moments, half of 62 measured slopes, all under 10 cm⁻¹ per GPa, were met within 0.4."}, "notes": ["A Grüneisen parameter is −d ln ν/d ln V, and a slope is that times the frequency over the bulk modulus, both at zero pressure and 0 K.", "In our tests, two codes' Grüneisen parameters differed by up to 0.15 for lines above 170 cm⁻¹, and mostly by up to 0.4 for those from 90 to 150, and none under 90 was compared. For a line near 90 cm⁻¹ that pressure softens fast, they were −5.9 and −4.4.", "Polar modes are taken at their transverse frequencies.", "The remaining notes are on the crystal's structure and ground state.", "In our tests on oxides, the gap in r²SCAN with a U missed measured ones by 0.5 eV on average, and was about as often too wide as too narrow.", "r²SCAN+U can choose the wrong magnetic order, or give one to a crystal that really has none."], "structure": {"cell": {"a": 5.602, "b": 7.628, "c": 5.286}, "sites": [["Y", "4c", 0.0687, 0.25, 0.4811], ["Fe", "4a", 0, 0, 0], ["O", "4c", 0.459, 0.25, 0.6128], ["O", "8d", 0.1958, 0.558, 0.6929]], "relaxed_in": "r²SCAN+U (U = 2.5 eV on Fe)", "starting_structure": "a measured one from the Crystallography Open Database"}, "values": {"highest_mode_slope_cm-1_per_GPa": 5.0, "highest_mode_gruneisen_parameter": 1.49, "least_gruneisen_parameter_of_modes_from_50_cm-1": 0.74, "modes": [{"frequency_cm-1": 98, "symmetry": "Au", "allowed_in": "neither Raman nor infrared", "gruneisen_parameter": 2.2, "slope_cm-1_per_GPa": 1.1, "kinetic_energy_and_motion": "Y 63%, O 21%, Fe 16%"}, {"frequency_cm-1": 127, "symmetry": "B3u", "allowed_in": "infrared", "gruneisen_parameter": 1.6, "slope_cm-1_per_GPa": 1.1, "kinetic_energy_and_motion": "Y 67%, Fe 28%"}, {"frequency_cm-1": 141, "symmetry": "B1u", "allowed_in": "infrared", "gruneisen_parameter": 1.6, "slope_cm-1_per_GPa": 1.1, "kinetic_energy_and_motion": "Y 65%, Fe 31%"}, {"frequency_cm-1": 146, "symmetry": "B2g", "allowed_in": "Raman", "gruneisen_parameter": 1.3, "slope_cm-1_per_GPa": 1.0, "kinetic_energy_and_motion": "Y 95%"}, {"frequency_cm-1": 150, "symmetry": "Ag", "allowed_in": "Raman", "gruneisen_parameter": 1.2, "slope_cm-1_per_GPa": 1.0, "kinetic_energy_and_motion": "Y 95%"}, {"frequency_cm-1": 158, "symmetry": "B3g", "allowed_in": "Raman", "gruneisen_parameter": 3.0, "slope_cm-1_per_GPa": 2.5, "kinetic_energy_and_motion": "Y 89%"}, {"frequency_cm-1": 162, "symmetry": "B2u", "allowed_in": "infrared", "gruneisen_parameter": 2.5, "slope_cm-1_per_GPa": 2.1, "kinetic_energy_and_motion": "O 51%, Fe 38%"}, {"frequency_cm-1": 171, "symmetry": "Au", "allowed_in": "neither Raman nor infrared", "gruneisen_parameter": 1.59, "slope_cm-1_per_GPa": 1.4, "kinetic_energy_and_motion": "Fe 53%, Y 25%, O 22%"}, {"frequency_cm-1": 174, "symmetry": "B2u", "allowed_in": "infrared", "gruneisen_parameter": 1.81, "slope_cm-1_per_GPa": 1.6, "kinetic_energy_and_motion": "Fe 58%, Y 31%"}, {"frequency_cm-1": 174, "symmetry": "B1g", "allowed_in": "Raman", "gruneisen_parameter": 2.46, "slope_cm-1_per_GPa": 2.2, "kinetic_energy_and_motion": "Y 66%, O 34%"}, {"frequency_cm-1": 175, "symmetry": "Ag", "allowed_in": "Raman", "gruneisen_parameter": 2.1, "slope_cm-1_per_GPa": 1.9, "kinetic_energy_and_motion": "Y 75%, O 25%"}, {"frequency_cm-1": 197, "symmetry": "B1u", "allowed_in": "infrared", "gruneisen_parameter": 2.08, "slope_cm-1_per_GPa": 2.1, "kinetic_energy_and_motion": "Y 46%, O 32%, Fe 22%"}, {"frequency_cm-1": 205, "symmetry": "Au", "allowed_in": "neither Raman nor infrared", "gruneisen_parameter": 1.13, "slope_cm-1_per_GPa": 1.2, "kinetic_energy_and_motion": "Fe 89%"}, {"frequency_cm-1": 214, "symmetry": "B2g", "allowed_in": "Raman", "gruneisen_parameter": 1.53, "slope_cm-1_per_GPa": 1.7, "kinetic_energy_and_motion": "Y 95%"}, {"frequency_cm-1": 217, "symmetry": "B3u", "allowed_in": "infrared", "gruneisen_parameter": 1.51, "slope_cm-1_per_GPa": 1.7, "kinetic_energy_and_motion": "Fe 58%, Y 40%"}, {"frequency_cm-1": 241, "symmetry": "Au", "allowed_in": "neither Raman nor infrared", "gruneisen_parameter": 1.58, "slope_cm-1_per_GPa": 2.0, "kinetic_energy_and_motion": "O 60%, Fe 40%"}, {"frequency_cm-1": 241, "symmetry": "B3u", "allowed_in": "infrared", "gruneisen_parameter": 2.26, "slope_cm-1_per_GPa": 2.8, "kinetic_energy_and_motion": "O 52%, Fe 41%"}, {"frequency_cm-1": 258, "symmetry": "B1u", "allowed_in": "infrared", "gruneisen_parameter": 1.91, "slope_cm-1_per_GPa": 2.5, "kinetic_energy_and_motion": "Fe 69%, O 28%"}, {"frequency_cm-1": 262, "symmetry": "B1g", "allowed_in": "Raman", "gruneisen_parameter": 1.36, "slope_cm-1_per_GPa": 1.9, "kinetic_energy_and_motion": "O 79%, Y 21%"}, {"frequency_cm-1": 268, "symmetry": "B2u", "allowed_in": "infrared", "gruneisen_parameter": 1.91, "slope_cm-1_per_GPa": 2.6, "kinetic_energy_and_motion": "Fe 75%, O 24%"}, {"frequency_cm-1": 273, "symmetry": "Ag", "allowed_in": "Raman", "gruneisen_parameter": 1.34, "slope_cm-1_per_GPa": 1.9, "kinetic_energy_and_motion": "O 74%, Y 26%"}, {"frequency_cm-1": 290, "symmetry": "B1u", "allowed_in": "infrared", "gruneisen_parameter": 1.46, "slope_cm-1_per_GPa": 2.2, "kinetic_energy_and_motion": "Fe 64%, O 29%"}, {"frequency_cm-1": 308, "symmetry": "B3u", "allowed_in": "infrared", "gruneisen_parameter": 1.14, "slope_cm-1_per_GPa": 1.8, "kinetic_energy_and_motion": "O 73%"}, {"frequency_cm-1": 310, "symmetry": "Au", "allowed_in": "neither Raman nor infrared", "gruneisen_parameter": 1.01, "slope_cm-1_per_GPa": 1.6, "kinetic_energy_and_motion": "Fe 77%, O 20%"}, {"frequency_cm-1": 313, "symmetry": "B2g", "allowed_in": "Raman", "gruneisen_parameter": 0.83, "slope_cm-1_per_GPa": 1.3, "kinetic_energy_and_motion": "O 95%"}, {"frequency_cm-1": 314, "symmetry": "B2u", "allowed_in": "infrared", "gruneisen_parameter": 0.85, "slope_cm-1_per_GPa": 1.4, "kinetic_energy_and_motion": "Fe 83%"}, {"frequency_cm-1": 318, "symmetry": "B3u", "allowed_in": "infrared", "gruneisen_parameter": 2.24, "slope_cm-1_per_GPa": 3.7, "kinetic_energy_and_motion": "Fe 55%, O 43%; stretches Fe–O"}, {"frequency_cm-1": 323, "symmetry": "B3g", "allowed_in": "Raman", "gruneisen_parameter": 1.11, "slope_cm-1_per_GPa": 1.9, "kinetic_energy_and_motion": "O 89%"}, {"frequency_cm-1": 337, "symmetry": "Ag", "allowed_in": "Raman", "gruneisen_parameter": 0.95, "slope_cm-1_per_GPa": 1.7, "kinetic_energy_and_motion": "O 99%"}, {"frequency_cm-1": 340, "symmetry": "B1u", "allowed_in": "infrared", "gruneisen_parameter": 0.74, "slope_cm-1_per_GPa": 1.3, "kinetic_energy_and_motion": "O 89%"}, {"frequency_cm-1": 353, "symmetry": "B2u", "allowed_in": "infrared", "gruneisen_parameter": 2.67, "slope_cm-1_per_GPa": 4.9, "kinetic_energy_and_motion": "O 84%; stretches Fe–O"}, {"frequency_cm-1": 354, "symmetry": "B3u", "allowed_in": "infrared", "gruneisen_parameter": 1.01, "slope_cm-1_per_GPa": 1.9, "kinetic_energy_and_motion": "Fe 43%, O 37%, Y 20%"}, {"frequency_cm-1": 358, "symmetry": "B2g", "allowed_in": "Raman", "gruneisen_parameter": 1.26, "slope_cm-1_per_GPa": 2.3, "kinetic_energy_and_motion": "O 97%"}, {"frequency_cm-1": 359, "symmetry": "B1g", "allowed_in": "Raman", "gruneisen_parameter": 2.02, "slope_cm-1_per_GPa": 3.8, "kinetic_energy_and_motion": "O 93%"}, {"frequency_cm-1": 361, "symmetry": "Au", "allowed_in": "neither Raman nor infrared", "gruneisen_parameter": 1.83, "slope_cm-1_per_GPa": 3.4, "kinetic_energy_and_motion": "O 79%, Fe 17%; stretches Fe–O"}, {"frequency_cm-1": 367, "symmetry": "B1u", "allowed_in": "infrared", "gruneisen_parameter": 1.56, "slope_cm-1_per_GPa": 3.0, "kinetic_energy_and_motion": "Fe 62%, Y 22%, O 17%"}, {"frequency_cm-1": 408, "symmetry": "B1u", "allowed_in": "infrared", "gruneisen_parameter": 1.18, "slope_cm-1_per_GPa": 2.5, "kinetic_energy_and_motion": "O 81%, Fe 17%"}, {"frequency_cm-1": 418, "symmetry": "Ag", "allowed_in": "Raman", "gruneisen_parameter": 2.12, "slope_cm-1_per_GPa": 4.6, "kinetic_energy_and_motion": "O 100%; stretches Fe–O"}, {"frequency_cm-1": 423, "symmetry": "B3g", "allowed_in": "Raman", "gruneisen_parameter": 2.73, "slope_cm-1_per_GPa": 6.0, "kinetic_energy_and_motion": "O 100%; stretches Fe–O"}, {"frequency_cm-1": 425, "symmetry": "Ag", "allowed_in": "Raman", "gruneisen_parameter": 1.46, "slope_cm-1_per_GPa": 3.2, "kinetic_energy_and_motion": "O 96%"}, {"frequency_cm-1": 426, "symmetry": "B1g", "allowed_in": "Raman", "gruneisen_parameter": 2.42, "slope_cm-1_per_GPa": 5.3, "kinetic_energy_and_motion": "O 99%; stretches Fe–O"}, {"frequency_cm-1": 433, "symmetry": "B3u", "allowed_in": "infrared", "gruneisen_parameter": 1.42, "slope_cm-1_per_GPa": 3.2, "kinetic_energy_and_motion": "O 84%; stretches Fe–O"}, {"frequency_cm-1": 467, "symmetry": "B3g", "allowed_in": "Raman", "gruneisen_parameter": 1.18, "slope_cm-1_per_GPa": 2.9, "kinetic_energy_and_motion": "O 100%"}, {"frequency_cm-1": 485, "symmetry": "Au", "allowed_in": "neither Raman nor infrared", "gruneisen_parameter": 2.83, "slope_cm-1_per_GPa": 7.1, "kinetic_energy_and_motion": "O 95%; stretches Fe–O"}, {"frequency_cm-1": 490, "symmetry": "B2g", "allowed_in": "Raman", "gruneisen_parameter": 1.15, "slope_cm-1_per_GPa": 2.9, "kinetic_energy_and_motion": "O 98%"}, {"frequency_cm-1": 492, "symmetry": "Ag", "allowed_in": "Raman", "gruneisen_parameter": 1.21, "slope_cm-1_per_GPa": 3.1, "kinetic_energy_and_motion": "O 100%"}, {"frequency_cm-1": 493, "symmetry": "B2u", "allowed_in": "infrared", "gruneisen_parameter": 1.93, "slope_cm-1_per_GPa": 4.9, "kinetic_energy_and_motion": "O 97%; stretches Fe–O"}, {"frequency_cm-1": 510, "symmetry": "B1u", "allowed_in": "infrared", "gruneisen_parameter": 1.02, "slope_cm-1_per_GPa": 2.7, "kinetic_energy_and_motion": "O 98%"}, {"frequency_cm-1": 523, "symmetry": "B3u", "allowed_in": "infrared", "gruneisen_parameter": 1.54, "slope_cm-1_per_GPa": 4.2, "kinetic_energy_and_motion": "O 97%; stretches Fe–O"}, {"frequency_cm-1": 524, "symmetry": "Au", "allowed_in": "neither Raman nor infrared", "gruneisen_parameter": 1.84, "slope_cm-1_per_GPa": 5.0, "kinetic_energy_and_motion": "O 98%; stretches Fe–O"}, {"frequency_cm-1": 528, "symmetry": "B2u", "allowed_in": "infrared", "gruneisen_parameter": 2.29, "slope_cm-1_per_GPa": 6.3, "kinetic_energy_and_motion": "O 97%; stretches Fe–O"}, {"frequency_cm-1": 539, "symmetry": "B3u", "allowed_in": "infrared", "gruneisen_parameter": 1.01, "slope_cm-1_per_GPa": 2.8, "kinetic_energy_and_motion": "O 83%, Fe 15%"}, {"frequency_cm-1": 540, "symmetry": "B2g", "allowed_in": "Raman", "gruneisen_parameter": 0.93, "slope_cm-1_per_GPa": 2.6, "kinetic_energy_and_motion": "O 100%"}, {"frequency_cm-1": 553, "symmetry": "B1u", "allowed_in": "infrared", "gruneisen_parameter": 1.43, "slope_cm-1_per_GPa": 4.1, "kinetic_energy_and_motion": "O 97%; stretches Fe–O"}, {"frequency_cm-1": 609, "symmetry": "B1g", "allowed_in": "Raman", "gruneisen_parameter": 1.63, "slope_cm-1_per_GPa": 5.2, "kinetic_energy_and_motion": "O 96%; stretches Fe–O"}, {"frequency_cm-1": 626, "symmetry": "B2g", "allowed_in": "Raman", "gruneisen_parameter": 1.28, "slope_cm-1_per_GPa": 4.2, "kinetic_energy_and_motion": "O 100%; stretches Fe–O"}, {"frequency_cm-1": 650, "symmetry": "B3g", "allowed_in": "Raman", "gruneisen_parameter": 1.49, "slope_cm-1_per_GPa": 5.0, "kinetic_energy_and_motion": "O 100%; stretches Fe–O"}], "bulk_modulus_GPa": 193, "percent_change_of_axes_for_1_percent_of_volume": {"a": 0.26, "b": 0.4, "c": 0.34}}, "ground_state": {"method": "r²SCAN+U", "program": "dft", "energy_above_hull_meV_per_atom": 0, "magnetic_order": "antiferromagnetic"}, "notes_on_the_results": {"notes": ["A separate calculation of its harmonic spectrum, by frozen waves, found no imaginary mode at its own wavevectors."]}, "run_times": {"this_property": ["r²SCAN+U relaxation in a fixed cell, 8 runs (20 atoms, 180 k-points, spin-polarised): from 20 s (2 steps) to 48 s (4 steps) on 16 vCPUs (AMD EPYC), summing to 3.9 min.", "r²SCAN+U finite-difference Γ-point phonons with their ground state, 3 runs (20 atoms, 72 k-points, spin-polarised): 5.0 to 5.2 min each on 16 vCPUs (AMD EPYC), summing to 15 min.", "Together these used 5.1 vCPU-hours."]}}